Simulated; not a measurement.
{"formula": "Cu3Au", "space_group": "Pm-3m", "property": "the elastic constants, and the bulk, shear and Young's moduli, in a hybrid", "method": {"name": "small strains in a hybrid, starting from the crystal as relaxed in B3LYP", "program": "dft", "run_in": "B3LYP", "in_general": "The crystal is strained slightly along each independent direction, in the hybrid that relaxed it and its own magnetic order. Each cell's atoms are relaxed on a coarse k-mesh, and r²SCAN's change of stress on a fine one corrects for that, except in a magnetic or correlated insulator, or where a strain nearly closes r²SCAN's gap. The moduli are Hill's means at 0 K. The DFT code relaxes the crystal and each strained cell's atoms, and gives the stresses. Our own scripts combine them and fit the constants.", "caveats": ["Those differ slightly, which adds to the error of any difference between the runs, and can by itself fail a check."]}, "caution": "Some of these results are doubtful; see the notes after them.", "structure": {"cell": {"a": 3.843}, "sites": [["Cu", "3c", 0, 0.5, 0.5], ["Au", "1a", 0, 0, 0]], "relaxed_in": "B3LYP", "starting_structure": "a measured one from the Crystallography Open Database"}, "values": {"bulk_modulus_in_GPa": 113, "shear_modulus_in_GPa": null, "Young's_modulus_in_GPa": null}, "notes_on_the_results": {"notes": ["There are no reliable elastic constants in B3LYP. The stiffness against some strain depends too strongly on the k-mesh. With 686 k-points on the coarse mesh in place of 500, the bulk and shear moduli are 112 and 32.5 GPa, and single strains' stiffnesses move by up to 95%.", "A linear fit to the stresses all the same gives, in GPa, C₁₁ = 128, C₁₂ = 105, C₄₄ = 44.9 (atoms relaxed under strains of about 2%). Hill's mean of those gives a bulk modulus of 113 GPa and a shear modulus of 26.1 GPa. These numbers may be far off, and don't count as results.", "Of them, the bulk modulus does hold on both meshes."], "on_the_method": {"caveats": ["There are no reliable elastic constants in B3LYP. The stiffness against some strain depends too strongly on the k-mesh. With 686 k-points on the coarse mesh in place of 500, the bulk and shear moduli are 112 and 32.5 GPa, and single strains' stiffnesses move by up to 95%."]}}, "run_times": {"this_calculation": ["r²SCAN relaxation in a fixed cell for the elastic constants, 3 runs (4 atoms, 19×19×19 k-mesh, 1 step): 10 to 34 s each on 16 vCPUs (Intel Xeon), summing to 77 s.", "B3LYP relaxation in a fixed cell for the elastic constants, 2 runs (4 atoms, 500 k-points, 1 step): 38 to 40 s each on 16 vCPUs (AMD EPYC).", "r²SCAN single point for the elastic constants, 4 runs (4 atoms): from 5 s (500 k-points) to 7 s (686 k-points) on 4 vCPUs (AMD EPYC), summing to 24 s.", "r²SCAN single point for the elastic constants, 2 runs (4 atoms, 19×19×19 k-mesh): 13 to 23 s each on 16 vCPUs.", "B3LYP single point for the elastic constants, 2 runs (4 atoms, 686 k-points): 56 s to 1.9 min each on 16 vCPUs.", "Together these used 98 vCPU-minutes."]}}